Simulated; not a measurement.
{"formula": "Rb2VI5Br", "space_group": "Fmm2", "property": "altermagnetism and spin splitting", "method": {"name": "r²SCAN+U+rVV10 (U = 1 eV on V)", "program": "dft", "known_error": "Its classing of a given order agreed with a second analysis for all 137 antiferromagnets in our tests, so it is as sure as the calculated order and structure."}, "notes": ["These values belong to the calculated collinear order, which may well not be the real one, and another order would have others.", "The values leave out spin–orbit coupling.", "The remaining notes are on the crystal's structure and ground state.", "r²SCAN+U+rVV10 can choose the wrong magnetic order, or give one to a crystal that really has none.", "With a U, an order of the d orbitals can distort a crystal far more than it really does."], "caution": "The crystal's structure or ground state is in some doubt; see the notes after the results.", "values": {"is_altermagnet": false, "largest_spin_moment_within_a_sphere_μB": 1.66}, "structure": {"cell": {"a": 11.199, "b": 11.93, "c": 10.129}, "sites": [["Rb", "8b", 0.25, 0.25, 0], ["V", "4a", 0, 0, 0.2355], ["I", "4a", 0, 0, 0.51], ["I", "8c", 0, 0.2323, 0.249], ["I", "8d", 0.2469, 0, 0.2518], ["Br", "4a", 0, 0, 0.9974]], "relaxed_in": "r²SCAN+U+rVV10 (U = 1 eV on V)", "starting_structure": "a calculated one from the Alexandria database"}, "ground_state": {"method": "r²SCAN+U+rVV10", "program": "dft", "energy_above_hull_meV_per_atom": 68, "magnetic_order": "antiferromagnetic", "kind_of_order_is_decided_in_this_method": false}, "notes_on_the_results": {"notes": ["In the calculated order, spins are parallel out to 7.55 Å, and opposed in all of the V–V pairs at 7.82 Å and in all at 8.18 Å. The real crystal's pattern can be another.", "It isn't an altermagnet, since a translation takes one spin's atoms to the other's, which makes the two spins' bands the same at every k-point. None of the orders that were searched is one.", "The remaining notes are on the crystal's structure and ground state.", "The crystal's relaxation began in space group I4mm with 9 atoms in the primitive cell, and didn't keep that symmetry.", "The magnetic order is undecided, since the orders that were compared may have ended in different structures or states.", "Against the structure on which the magnetic orders were first compared, the lowest one's relaxation strains the crystal by up to 4.8% and shifts atoms by up to 0.12 Å.", "The crystal comes out as a metal with its U, which suits insulators: a U favours moments, and an order of charges or orbitals that would open a gap can be missed.", "Spin–orbit coupling takes the ground state's density of states at the Fermi level from 0.40 to 0.62 per eV per atom. So large a change may come from a sharp peak, and is then unreliable."]}}